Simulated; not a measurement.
{"film": "W", "face": "W(110)", "precursor": "W(CH3)6", "co_reactants": ["N2O"], "about": "A calculated cycle of thermal atomic layer deposition (ALD), in growth on one face of the film itself, so it says nothing of nucleation on another material. Its values are calculated, and use a measurement only where they say so. The precursor and the process may never have been tried, and volatility wasn't calculated. * marks an adsorbed species, (g) a gas and (s) a solid. Formulas show which atoms are joined, and no multiple bonds.", "caveat": "In rev-vdW-DF2's tests of this slab with Cl, CO and an adatom, a finer k-mesh than the energies' moved an energy of adsorption by up to 0.04 eV (2.1%), a wider cell (where the site was the same) by 0.010 eV (0.5%), and more held layers by 0.02 eV (0.8%), where the percentages are of those energies' mean size.", "series": ["Thermal ALD on W(110) with N2O, in which the metal's precursor changes", "Thermal ALD on W(110) from W(CH3)6, in which the co-reactant changes", "Thermal ALD from W(CH3)6 and N2O, in which the film or its face changes"], "conditions": "W(CH3)6 at 10 Pa for 2 s, then N2O at 100 Pa for 10 s, each followed by 5 s in vacuum.", "method": {"slab": "The slab was cut from the crystal at rev-vdW-DF2's lattice (a = 3.172 Å), and is 6.7 Å thick, with its lowest 50% of atoms held.", "dft": "Plane-wave PAW DFT in our DFT code. Each adsorbed fragment and each step was calculated alone on a slab about 11 to 14 Å wide. Learned potentials proposed poses and paths, and rev-vdW-DF2 gave the structures and the adsorbates' harmonic vibrations. r²SCAN+rVV10, optB88-vdW and RPBE are single points on those. optB88-vdW is close kin to rev-vdW-DF2, so their agreement shows little. RPBE has no dispersion, and can leave a molecule unbound on those structures, which acts as a false barrier to its landing, so its kinetics means little for bulky precursors.", "network": "The steps were listed by rule: the loss of each ligand, the scissions of small fragments, chosen transfers of H and of ligands, and the ways to volatile products. A step outside that list may be faster. A metal complex or silane that any of our cycles doses is taken only in the pose in which it lands, even where a step makes it on the face. Some have a form that is lower by 0.2 to about 2 eV, so such a step can be far too slow. No step here joins C* to C2*, which can matter. ", "rates": "Harmonic transition-state theory, on the adsorbates' own modes less a saddle's lowest, with those under 50 cm⁻¹ raised to that, and ideal gases with their full entropy. There's no tunnelling, and equivalent paths count once. Diffusion and a molecule's landing in its adsorbed state are assumed to have no barrier. An atom joins or leaves a solid, with no barrier, as a bare adatom. On a flat face a lone one usually lies well above the solid, so the last ligand may leave more easily at a real step or island. A metal atom can also do so with one of the face's O, as at a kink, and in a further run with one halogen. Either can give etching, which may or may not be real. Where DFT's layers of a compound film's own elements, or of Al or Zn, gather into islands, atoms also pass straight between those and the solids, which can speed etching as well as growth, though a step's values are a lone adatom's. Other atoms first have to leave theirs.", "simulation": "Our own mean-field rate equations, with 15 sites a nm² and nothing fitted to measurements, ran from the clean face for up to 100 cycles. Residues can go on building up for thousands, so even a growth that isn't marked as still changing may later fall, or stop. By-products never return, one with a metal, Si or B but no C or H leaves no faster than its vapour pressure in that functional allows (where it isn't also a reactant, and the calculated solids and 100 Pa of O2 can make it up; RPBE's is often many powers of ten above the others', and can give false etching), and the face keeps its structure. In a cycle, residues stay on top and block the face, and a solid that their chemical potentials favour is only noted. The precursor was also run by itself, on the steps that all its cycles on this face share, and once more with its metal's carbides, nitrides, oxides and phosphides free to grow and one atomic layer of the film within reach. Any carbon of its own can also become graphite, with no barrier, in a third such run, and in no other. In those three its own O, and its N except on a nitride, are crowded as its other fragments are. No other solid has a surface of its own, so the model can miss the growth of an oxide that ends a real window. The cycles ended sooner only where they repeated exactly, or were very slow to integrate. Any others are marked as still changing if their deposit varied by over 5% plus 0.005 atoms a nm² in the last 30, unless they swing. A swing's mean can depend on the time steps. Bare foreign adatoms that are under 1e-20 a site name no solid, unless the face also holds islands of them, or bare carbon chains.", "crowding": "A fragment's binding weakens as in DFT's layers of it, or of one with the same two or more atoms other than H, and steeply beyond the densest, which a small cell can make too sharp for a large ligand. Any other, and NH3, is raised by the layer's spreading pressure times its van der Waals footprint, and if it's volatile by at most its binding. Any attraction in DFT's layers is left out, unless single atoms gather into islands. A gas with a calculated vapour pressure counts as volatile above 1e-4 Pa, a sharp switch that can itself start or stop the growth. Only this cycle's own layers lend their curves, so another cycle on this face may crowd the same fragment differently. A molecule that may lie on top of the layer takes almost no room, so one that evaporates slowly can pile up past a layer. A metal complex's saddle is raised as its reactants are, and any other by the mean of its two sides. There are no hydrogen bonds between unlike species, so NH3 and H2O are hindered too much. In 5678 of our rev-vdW-DF2 calculations of a fragment or a saddle in a layer of another, made after this rule was chosen, the mean rise was 0.52 eV, and 0.80 eV by this rule, whose mean error was 0.50 eV (77% of the rises' mean size). 40% of those layers were of O, CO, Cl or F, and 75% on pure metals. A full layer can jam, since a step's products need their whole size in it, which can give a false lack of growth. Growth can be very sensitive to those sizes: making one residue 7% smaller cut one cycle's a hundredfold, and giving fragments that differ only in H their own sizes, in place of one, moved some onsets by over 200 K, in several functionals alike. The model also assumes that H crowds only H, that bare metal atoms crowd only each other, that a co-reactant's own O, N, halogen, Si, B, Al or Zn species crowd only each other (but for O beside a halide or oxide precursor), and that all the rest crowd each other. In DFT's layers those groups do crowd each other. The assumption stands in for a real layer's defects and for reactions on top of it, so the groups' amounts can add up to more than a real face holds. One further run has a single group."}, "checks_against_measurements": ["This model missed our pass mark against published processes (70% of each outcome right, and temperatures within 50 K, better than guessing their median and 75% in order). So did an earlier version, whose cases guided its changes. It ran at its own doses, on flat faces, and is fitted to no case, but wasn't built blind to any. Growth counted, self-limited or not, at any temperature that the paper tried, unless one foreign solid stayed favoured. The figures are rev-vdW-DF2's. Its new cases are too few for a pass. Of 6 processes that grew the metal, it grew it in 3, but all of those are just old cases with one more dose. In 6 that grew an oxide or a nitride, it grew no metal, but nothing else either. For 7 precursors, its temperatures of decomposition were a mean 219 K from the published ones (42% of the absolute temperature; +162 K with its sign), or 120 K (23%; +40 K) if their carbon can become graphite, against 85 K for guessing their median. Many of the published ones are only upper bounds, and one is disputed. On the old cases, which are no test of the changes, it grew the metal in 19 of the 24 that did (RPBE in 4, and rev-vdW-DF2 in 2 if every adsorbate crowds every other), and wrongly in 3 of the 11 that didn't. It was off by 78 K (16%; +58 K) in 18 lowest reported temperatures of growth, against 47 K for guessing, and by 267 K (50%; +255 K) in 8 of decomposition, or 126 K (24%; +37 K) with graphite, against 86 K. Temperatures outside 50 to 650 °C count as those ends, and without graphite 9 of the 15 precursors didn't decompose below 650 °C. Most of the processes that grew the metal burn the ligands of Ru, Rh or Ir, and none confirms the model's growth from a chloride, or of a silicide or an aluminide.", "The model also missed our pass mark on published processes for Co, Cu, Ni, Pt, W and four nitrides, with no silicide or aluminide among them. They were listed beforehand, but the model was then changed after runs on closely related cycles, and a few weren't calculated. In rev-vdW-DF2 it grew the metal in 13 of 15 that did (7 if every adsorbate crowds every other, and 4 in RPBE), though two of those were only a Cu precursor's own decomposition. The count stayed at 13 until more of nitrogen's steps were added, which made it 14, but that came after these results had been seen, so the gain is no test. It grew the metal in just 2 of 12 more that had been set aside as poorer tests. It grew a conducting nitride in 2 of 10 that did, and only from 450 °C. Of 28 that gave an oxide, another nitride or nothing, it wrongly grew the conductor in 11 (4 with that crowding), and nothing in 14. With O₂ or O₃ as the only co-reactant, all 12 processes of Co, Cu, Ni and W really gave oxides, but it gave the metal in 7. It was off by a mean 122 K (23% of the absolute temperature; +89 K with its sign) in 11 lowest reported temperatures of growth, most of all on the nitrides, against 79 K for guessing their median. In 11 temperatures of decomposition, many only bounds and none on Cu or Ni, it was off by 264 K (51%; +264 K), or 135 K (26%; +84 K) with graphite, against 66 K. Those figures count as 650 °C the 2 that didn't grow below that, and the 7 that didn't decompose (1 with graphite).", "Against the tabulated enthalpies of 26 whole reactions of 12 precursors (halides, carbonyls and RuO₄), for each molecule of precursor, the mean absolute error was 1.57 eV (47% of the mean size) in rev-vdW-DF2, 1.59 (47%) in r²SCAN+rVV10, 1.94 (57%) in optB88-vdW and 1.76 (52%) in RPBE. Every one was too far uphill in every method, so the methods' spread doesn't show this error. VASP repeated three of them in all but RPBE, and was a further 0.05 to 0.36 eV uphill (2% to 13% of the error). In rev-vdW-DF2, 93 differences between them of over 0.3 eV (5.1 on average) were 15% off, and 95% had the right sign. So rev-vdW-DF2 missed our pass mark (0.5 eV and 15%). For 3 that burn two precursors' ligands, the mean absolute error was 5.53 eV (8.9% of the mean size) in rev-vdW-DF2, 4.46 (7.1%) in r²SCAN+rVV10, 5.67 (9.1%) in optB88-vdW and 4.88 (7.8%) in RPBE. So rev-vdW-DF2 missed our pass mark (the same).", "Against 15 barriers of small molecules on Ru, Rh, Ir and NiAl, derived from measurements (three are those of functionals that match molecular beams, one of them RPBE), the mean absolute error was 0.41 eV (46% of the mean size) in rev-vdW-DF2, 0.50 (55%) in r²SCAN+rVV10, 0.35 (39%) in optB88-vdW and 0.16 (18%) in RPBE. On average rev-vdW-DF2 put the 7 from the gas 0.56 eV (77%) too low, the 5 splittings on the surface 0.29 eV (31%) too low and the 3 recombinations 0.28 eV (22%) too high. In rev-vdW-DF2, 29 differences between them of over 0.2 eV (0.87 on average) were 58% off, and 86% had the right sign. So rev-vdW-DF2 missed our pass mark (0.2 eV and 25%, with differences under 50% off and 85% right in sign). RPBE met it. Trends between faces are barely tested. No measured case had a halogen, a precursor or a large ligand, or was on Mo or a silicide.", "Against 9 binding energies of H, O and small molecules on Ru, Rh and Ir, derived from measurements, the mean absolute error was 0.33 eV (29% of the mean size) in rev-vdW-DF2, 0.49 (43%) in r²SCAN+rVV10, 0.33 (29%) in optB88-vdW and 0.29 (25%) in RPBE. In rev-vdW-DF2, all of them were too strong. RPBE's error is mostly that of NH₃ and two alkanes, which it binds too weakly or not at all. In rev-vdW-DF2, 7 differences between them of over 0.2 eV (0.61 on average) were 25% off, and 100% had the right sign. So rev-vdW-DF2 missed our pass mark (0.2 eV and 25%, with differences under 50% off and 85% right in sign). Trends between faces are barely tested. No measured case had a halogen, a precursor or a large ligand, or was on Mo or a compound."], "this_network": {"fragments": 58, "steps": {"with a saddle": 103, "with no saddle on their lowest proposed path": 2, "with an estimated top": 4}, "layers": 16}, "how_steps_are_given": "Each functional's list is the reaction energy and the barrier (electronic, in eV), and log10 of the rate constant per second at 200, 300 and 400 °C. All are for the bare face, and count from reactants that lie apart, so crowding changes them. A rate is the constant times each reactant's coverage, and a landing's is for one site at its dose's pressure. The bonds and the prefactor are rev-vdW-DF2's, and the prefactor goes with the electronic barrier at 300 °C. The lists of fastest steps rank only scissions, chosen transfers and desorption, and not additions or most other reverse steps, which may be faster.", "cycle": {"simulation": "rev-vdW-DF2's at 300 °C", "outcome": "self-limited growth", "its last cycle's balance for each W atom, to two figures, without traces but with side reactions, which an endless supply of gas can make huge": "W(CH3)6(g) + 4500 N2O(g) → W(s) + 6 CO2(g) + 9 H2(g) + 4500 N2(g) + 2200 O2(g)", "route": "One closed route along that cycle's net flows, for one unit of W. Others run beside it, so its net reaction needn't be the balance.", "net": {"reaction": "W(CH3)6(g) + 12 N2O(g) → W(s) + 6 CO2(g) + 9 H2(g) + 12 N2(g)", "electronic energy, and free energy at 200, 300 and 400 °C with each gas at 1 bar, in eV": {"rev-vdW-DF2": [-27.76, -38.4, -40.2, -42.04], "r²SCAN+rVV10": [-28.32, -38.96, -40.76, -42.6], "optB88-vdW": [-28.74, -39.38, -41.18, -43.02], "RPBE": [-28.76, -39.4, -41.2, -43.04]}, "agreement": "The functionals agree on the sign at 300 °C, where they differ by up to 1.00 eV, or 2% of its mean size.", "by_other_methods": {"about": "Enthalpy at 298 K, partly from measurement. The gases and the solid's free atoms are in each method, in Gaussians, with rev-vdW-DF2's vibrations. The atoms condense by their elements' measured enthalpies of sublimation (CRC Handbook, 2000), and a compound forms from its elements in rev-vdW-DF2. It has no spin–orbit coupling, whose lowering of a heavy atom would put deposition further downhill. No rate or simulation uses it. Against the tabulated enthalpies of 12 reductions of gaseous halides and oxides by H₂, the mean absolute error was 0.46 eV (20% of the mean size) in ωB97M-V, 0.55 (23%) in ωB97M(2) and 0.35 (15%) in CCSD(T). So ωB97M-V missed our pass mark (0.5 eV and 15%). On the 26 reactions by which the slabs' methods were checked, the mean absolute error was 0.72 eV (21% of the mean size) in ωB97M-V, 0.85 (25%) in ωB97M(2) and 0.32 (9.4%) in CCSD(T). On the 3 that burn ligands, the mean absolute error was 1.68 eV (2.7% of the mean size) in ωB97M-V, 1.68 (2.7%) in ωB97M(2) and 0.32 (2.1%) in CCSD(T) (on the 1 that gave a value). No scored case had Rh or Ir.", "enthalpy_at_25_°C_eV": {"CCSD(T)": -37.74, "ωB97M-V": -37.62, "ωB97M(2)": -36.89}}}, "doses": [{"dose": "W(CH3)6", "sum": "W(CH3)6(g) → W(s) + 9 H2(g) + 3 C2*", "steps": [{"step": "W(CH3)6(g) → W(CH3)6*", "rev-vdW-DF2": [-0.84, 0.0, 3.7, 3.6, 3.6], "r²SCAN+rVV10": [-1.05, 0.0, 3.7, 3.6, 3.6], "optB88-vdW": [-0.88, 0.0, 3.7, 3.6, 3.6], "RPBE": [0.32, 0.32, -3.2, -2.5, -2.0]}, {"step": "W(CH3)6* → W(CH3)5* + CH3*", "rev-vdW-DF2": [-4.26, 0.04, 11.7, 11.7, 11.8], "r²SCAN+rVV10": [-4.71, 0.02, 12.0, 12.0, 12.0], "optB88-vdW": [-3.77, 0.09, 11.2, 11.3, 11.4], "RPBE": [-3.08, 0.17, 10.4, 10.6, 10.8], "bonds_at_the_saddle": "W–C 2.31 Å", "log10_prefactor": 12.1}, {"step": "W(CH3)5* → W(CH3)4* + CH3*", "note": "Its lowest proposed path had no saddle. Any further barrier is the height of a pose on that path over the lowest one.", "rev-vdW-DF2": [-0.69, 0.07, 12.4, 12.5, 12.6], "r²SCAN+rVV10": [-0.83, 0.05, 12.6, 12.6, 12.7], "optB88-vdW": [-0.68, 0.04, 12.6, 12.7, 12.7], "RPBE": [-0.68, 0.0, 13.0, 13.0, 13.0], "log10_prefactor": 13.1}, {"step": "W(CH3)4* → W(CH3)3* + CH3*", "rev-vdW-DF2": [-0.65, 0.05, 12.5, 12.6, 12.7], "r²SCAN+rVV10": [-0.73, 0.03, 12.7, 12.8, 12.8], "optB88-vdW": [-0.64, 0.06, 12.5, 12.5, 12.6], "RPBE": [-0.88, 0.04, 12.6, 12.7, 12.7], "bonds_at_the_saddle": "W–C 2.95 Å", "log10_prefactor": 13.0}, {"step": "W(CH3)3* → W(CH3)2* + CH3*", "rev-vdW-DF2": [-0.95, 0.19, 10.7, 11.0, 11.3], "r²SCAN+rVV10": [-1.1, 0.2, 10.6, 10.9, 11.2], "optB88-vdW": [-0.83, 0.18, 10.8, 11.1, 11.4], "RPBE": [-0.74, 0.22, 10.4, 10.8, 11.1], "bonds_at_the_saddle": "W–C 2.71 Å", "log10_prefactor": 12.7}, {"step": "W(CH3)2* → W(CH2)(CH3)* + H*", "rev-vdW-DF2": [-0.2, 0.4, 10.0, 10.6, 11.0], "r²SCAN+rVV10": [-0.32, 0.43, 9.7, 10.3, 10.8], "optB88-vdW": [-0.07, 0.43, 9.7, 10.3, 10.8], "RPBE": [-0.02, 0.44, 9.6, 10.2, 10.7], "bonds_at_the_saddle": "C–H 1.62 Å", "log10_prefactor": 14.1}, {"step": "W(CH2)(CH3)* → W(CH3)* + CH2*", "rev-vdW-DF2": [0.05, 0.59, 8.0, 9.2, 10.0], "r²SCAN+rVV10": [0.03, 0.58, 8.1, 9.3, 10.1], "optB88-vdW": [-0.04, 0.51, 8.9, 9.9, 10.6], "RPBE": [-0.25, 0.35, 10.6, 11.3, 11.8], "bonds_at_the_saddle": "W–C 2.98 Å", "log10_prefactor": 14.4}, {"step": "W(CH3)* → W(CH2)* + H*", "rev-vdW-DF2": [-0.41, 0.39, 8.5, 9.0, 9.4], "r²SCAN+rVV10": [-0.53, 0.47, 7.7, 8.3, 8.8], "optB88-vdW": [-0.24, 0.49, 7.5, 8.1, 8.6], "RPBE": [0.02, 0.7, 5.2, 6.3, 7.1], "bonds_at_the_saddle": "C–H 1.56 Å", "log10_prefactor": 12.5}, {"step": "W(CH2)* → W* + CH2*", "rev-vdW-DF2": [-0.39, 0.22, 10.5, 10.8, 11.1], "r²SCAN+rVV10": [-0.41, 0.2, 10.6, 11.0, 11.2], "optB88-vdW": [-0.41, 0.21, 10.5, 10.9, 11.2], "RPBE": [-0.43, 0.22, 10.4, 10.8, 11.1], "bonds_at_the_saddle": "W–C 3.13 Å", "log10_prefactor": 12.8}, {"step": "CH3* → CH2* + H*", "times": "4", "rev-vdW-DF2": [-0.43, 0.58, 8.4, 9.3, 10.0], "r²SCAN+rVV10": [-0.52, 0.62, 8.0, 8.9, 9.6], "optB88-vdW": [-0.39, 0.6, 8.1, 9.1, 9.7], "RPBE": [-0.39, 0.62, 8.0, 9.0, 9.7], "bonds_at_the_saddle": "C–H 1.69 Å", "log10_prefactor": 14.4}, {"step": "CH2* → CH* + H*", "times": "6", "rev-vdW-DF2": [-0.88, 0.18, 11.9, 12.1, 12.2], "r²SCAN+rVV10": [-1.08, 0.09, 12.8, 12.9, 12.9], "optB88-vdW": [-0.86, 0.22, 11.4, 11.7, 11.9], "RPBE": [-0.92, 0.15, 12.2, 12.3, 12.5], "bonds_at_the_saddle": "C–H 1.46 Å", "log10_prefactor": 13.7}, {"step": "CH* → C* + H*", "times": "6", "rev-vdW-DF2": [0.11, 1.28, 0.6, 2.8, 4.4], "r²SCAN+rVV10": [0.01, 1.27, 0.7, 2.9, 4.4], "optB88-vdW": [0.17, 1.33, 0.1, 2.3, 4.0], "RPBE": [0.25, 1.32, 0.2, 2.5, 4.1], "bonds_at_the_saddle": "C–H 1.58 Å", "log10_prefactor": 14.1}, {"step": "2 C* → C2*", "times": "3", "rev-vdW-DF2": [-0.17, 1.71, -4.8, -1.7, 0.5], "r²SCAN+rVV10": [-0.07, 1.87, -6.5, -3.1, -0.7], "optB88-vdW": [-0.24, 1.65, -4.1, -1.1, 1.0], "RPBE": [-0.37, 1.5, -2.5, 0.2, 2.2], "bonds_at_the_saddle": "C–C 2.04 Å", "log10_prefactor": 13.4}, {"step": "2 H* → H2*", "times": "9", "rev-vdW-DF2": [1.03, 1.07, 2.5, 4.6, 6.0], "r²SCAN+rVV10": [1.21, 1.23, 0.6, 3.0, 4.8], "optB88-vdW": [1.0, 1.05, 2.8, 4.7, 6.1], "RPBE": [1.01, 1.06, 2.7, 4.7, 6.1], "bonds_at_the_saddle": "H–H 1.05 Å", "log10_prefactor": 14.0}, {"step": "H2* → H2(g)", "times": "9", "rev-vdW-DF2": [0.43, 0.43, 10.3, 11.0, 11.5], "r²SCAN+rVV10": [0.58, 0.58, 8.8, 9.7, 10.4], "optB88-vdW": [0.37, 0.37, 11.0, 11.5, 11.9], "RPBE": [0.25, 0.25, 12.2, 12.6, 12.8], "log10_prefactor": 14.8}, {"step": "W* → W(s)", "reaction_energy_eV": {"rev-vdW-DF2": -1.3, "r²SCAN+rVV10": -1.36, "optB88-vdW": -1.22, "RPBE": -1.2}}]}, {"dose": "N2O", "sum": "12 N2O(g) + 3 C2* → 6 CO2(g) + 12 N2(g)", "steps": [{"step": "N2O(g) → N2O*", "times": "12", "rev-vdW-DF2": [-0.71, 0.0, 5.1, 5.0, 5.0], "r²SCAN+rVV10": [-0.77, 0.0, 5.1, 5.0, 5.0], "optB88-vdW": [-0.72, 0.0, 5.1, 5.0, 5.0], "RPBE": [-0.27, 0.0, 5.1, 5.0, 4.8]}, {"step": "N2O* → N2* + O*", "times": "12", "note": "Its lowest proposed path had no saddle. Any further barrier is the height of a pose on that path over the lowest one.", "rev-vdW-DF2": [-5.56, 0.0, 13.0, 13.1, 13.1], "r²SCAN+rVV10": [-6.16, 0.0, 13.0, 13.1, 13.1], "optB88-vdW": [-5.51, 0.0, 13.0, 13.1, 13.1], "RPBE": [-4.82, 0.0, 13.0, 13.1, 13.1], "log10_prefactor": 13.1}, {"step": "C2* + O* → CCO*", "times": "3", "rev-vdW-DF2": [2.29, 2.89, -17.4, -12.1, -8.3], "r²SCAN+rVV10": [2.57, 3.2, -20.7, -14.8, -10.6], "optB88-vdW": [2.31, 2.9, -17.4, -12.1, -8.3], "RPBE": [2.12, 2.87, -17.2, -11.9, -8.1], "bonds_at_the_saddle": "C–O 1.58 Å", "log10_prefactor": 13.4}, {"step": "CCO* → CO* + C*", "times": "3", "rev-vdW-DF2": [-0.27, 0.83, 4.9, 6.5, 7.6], "r²SCAN+rVV10": [-0.43, 0.89, 4.3, 6.0, 7.1], "optB88-vdW": [-0.26, 0.77, 5.6, 7.0, 8.0], "RPBE": [-0.22, 0.62, 7.2, 8.3, 9.2], "bonds_at_the_saddle": "C–C 1.76 Å", "log10_prefactor": 13.8}, {"step": "N2* → N2(g)", "times": "12", "rev-vdW-DF2": [1.7, 1.7, -1.6, 1.5, 3.6], "r²SCAN+rVV10": [2.02, 2.02, -5.1, -1.4, 1.2], "optB88-vdW": [1.55, 1.55, 0.0, 2.8, 4.8], "RPBE": [0.9, 0.9, 6.9, 8.5, 9.7], "log10_prefactor": 16.4}, {"step": "C* + O* → CO*", "times": "3", "rev-vdW-DF2": [1.85, 2.49, -13.0, -8.4, -5.2], "r²SCAN+rVV10": [2.06, 2.76, -15.9, -10.8, -7.2], "optB88-vdW": [1.81, 2.45, -12.6, -8.0, -4.9], "RPBE": [1.53, 2.36, -11.6, -7.2, -4.2], "bonds_at_the_saddle": "C–O 1.88 Å", "log10_prefactor": 13.5}, {"step": "CO* + O* → CO2*", "times": "6", "rev-vdW-DF2": [1.52, 1.69, -5.3, -2.2, 0.0], "r²SCAN+rVV10": [1.7, 1.89, -7.4, -3.9, -1.4], "optB88-vdW": [1.53, 1.68, -5.2, -2.1, 0.1], "RPBE": [1.56, 1.71, -5.5, -2.4, -0.1], "bonds_at_the_saddle": "C–O 1.69 Å", "log10_prefactor": 12.7}, {"step": "CO2* → CO2(g)", "times": "6", "rev-vdW-DF2": [1.63, 1.63, -0.7, 2.3, 4.4], "r²SCAN+rVV10": [1.89, 1.89, -3.5, 0.0, 2.4], "optB88-vdW": [1.58, 1.58, -0.2, 2.7, 4.7], "RPBE": [0.7, 0.7, 9.2, 10.4, 11.3], "log10_prefactor": 16.6}]}]}, "competing_reactions": {"fastest_steps_of_each_reactant_and_ligand": {"W(CH3)6*": [{"step": "W(CH3)6* → W(CH3)5* + CH3*", "values": "as above"}, {"step": "W(CH3)6* → W(CH2)(CH3)5* + H*", "rev-vdW-DF2": [-3.23, 0.41, 9.3, 9.9, 10.2], "r²SCAN+rVV10": [-3.65, 0.43, 9.1, 9.7, 10.1], "optB88-vdW": [-2.73, 0.47, 8.7, 9.3, 9.8], "RPBE": [-1.92, 0.58, 7.5, 8.3, 9.0], "bonds_at_the_saddle": "C–H 1.49 Å", "log10_prefactor": 13.5}, {"step": "W(CH3)6* + H* → W(CH3)5* + CH4*", "note": "Its top isn't a converged saddle, but is held where a learned potential's was. In DFT further bonds parted beyond its top.", "rev-vdW-DF2": [-3.4, 0.3, 9.3, 9.8, 10.2], "r²SCAN+rVV10": [-3.56, 0.31, 9.2, 9.7, 10.1], "optB88-vdW": [-3.08, 0.32, 9.1, 9.7, 10.1], "RPBE": [-2.66, 0.39, 8.3, 9.0, 9.5], "log10_prefactor": 12.5}, {"step": "W(CH3)6* → W(CH3)6(g)", "rev-vdW-DF2": [0.84, 0.84, 7.5, 9.0, 10.0], "r²SCAN+rVV10": [1.05, 1.05, 5.2, 7.1, 8.4], "optB88-vdW": [0.88, 0.88, 7.1, 8.7, 9.7], "RPBE": [-0.32, 0.0, 13.0, 13.1, 13.1], "log10_prefactor": 16.4}], "N2O*": [{"step": "N2O* → NO* + N*", "note": "Its top isn't a converged saddle, but is held where a learned potential's was.", "rev-vdW-DF2": [-4.33, 0.0, 13.0, 13.1, 13.1], "r²SCAN+rVV10": [-4.78, 0.0, 13.0, 13.1, 13.1], "optB88-vdW": [-4.34, 0.0, 13.0, 13.1, 13.1], "RPBE": [-3.73, 0.0, 13.0, 13.1, 13.1], "log10_prefactor": 13.1}, {"step": "N2O* → N2* + O*", "values": "as above"}, {"step": "N2O* → N2O(g)", "rev-vdW-DF2": [0.71, 0.71, 8.0, 9.2, 10.0], "r²SCAN+rVV10": [0.77, 0.77, 7.4, 8.7, 9.6], "optB88-vdW": [0.72, 0.72, 8.0, 9.2, 10.0], "RPBE": [0.27, 0.27, 12.8, 13.1, 13.1], "log10_prefactor": 15.5}], "CH3*": [{"step": "CH3* → CH2* + H*", "values": "as above"}, {"step": "CH3* + O* → CH2* + OH*", "rev-vdW-DF2": [0.86, 1.4, -0.7, 1.7, 3.4], "r²SCAN+rVV10": [0.89, 1.47, -1.5, 1.0, 2.8], "optB88-vdW": [0.88, 1.46, -1.4, 1.1, 2.9], "RPBE": [0.9, 1.45, -1.3, 1.2, 3.0], "bonds_at_the_saddle": "C–H 1.59 Å, H–O 1.21 Å", "log10_prefactor": 14.0}, {"step": "CH3* → CH3(g)", "rev-vdW-DF2": [2.71, 2.71, -11.5, -6.5, -3.1], "r²SCAN+rVV10": [2.76, 2.76, -11.9, -6.9, -3.4], "optB88-vdW": [2.58, 2.58, -10.0, -5.3, -2.1], "RPBE": [2.09, 2.09, -4.8, -1.1, 1.5], "log10_prefactor": 17.3}]}, "the_precursor_alone": {"about": "One dose and purge of the precursor on the clean face at 400 °C, in rev-vdW-DF2's simulation.", "gases_given_off_less_taken_up_per_nm2": {"H2(g)": 21, "W(CH3)6(g)": -2.3, "CH4(g)": 0.006}, "left_on_each_nm2": {"C2*": 7.0}, "one_of_its_routes": "W(CH3)6(g) → W(s) + 9 H2(g) + 3 C2*", "steps": [{"step": "W(CH3)6(g) → W(CH3)6*", "values": "as above"}, {"step": "W(CH3)6* → W(CH3)5* + CH3*", "values": "as above"}, {"step": "W(CH3)5* → W(CH3)4* + CH3*", "values": "as above"}, {"step": "W(CH3)4* → W(CH3)3* + CH3*", "values": "as above"}, {"step": "W(CH3)3* → W(CH3)2* + CH3*", "values": "as above"}, {"step": "W(CH3)2* → W(CH2)(CH3)* + H*", "values": "as above"}, {"step": "W(CH2)(CH3)* → W(CH3)* + CH2*", "values": "as above"}, {"step": "W(CH3)* → W(CH2)* + H*", "values": "as above"}, {"step": "W(CH2)* → W* + CH2*", "values": "as above"}, {"step": "CH3* → CH2* + H*", "times": "4", "values": "as above"}, {"step": "CH2* → CH* + H*", "times": "6", "values": "as above"}, {"step": "CH* → C* + H*", "times": "6", "values": "as above"}, {"step": "2 C* → C2*", "times": "3", "values": "as above"}, {"step": "2 H* → H2*", "times": "9", "values": "as above"}, {"step": "H2* → H2(g)", "times": "9", "values": "as above"}, {"step": "W* → W(s)", "values": "as above"}]}, "by_thermodynamics": {"about": "Each reactant's most favourable overall reaction by itself or with the film, whatever its rate, among the calculated solids and this network's gases, by rev-vdW-DF2's free energy at 300 °C.", "W(CH3)6": {"reaction": "5 W(s) + W(CH3)6(g) → 6 WC(s) + 9 H2(g)", "electronic energy, and free energy at 200, 300 and 400 °C with each gas at 1 bar, in eV": {"rev-vdW-DF2": [-3.92, -9.65, -10.49, -11.33], "r²SCAN+rVV10": [-2.99, -8.71, -9.55, -10.39], "optB88-vdW": [-3.48, -9.2, -10.04, -10.88], "RPBE": [-1.57, -7.3, -8.13, -8.98]}, "agreement": "The functionals agree on the sign at 300 °C, where they differ by up to 2.36 eV, or 25% of its mean size."}, "N2O": {"reaction": "4.362 W(s) + N2O(g) → 0.02128 W17O47(s) + 2 W2N(s)", "electronic energy, and free energy at 200, 300 and 400 °C with each gas at 1 bar, in eV": {"rev-vdW-DF2": [-4.98, -4.14, -3.96, -3.78], "r²SCAN+rVV10": [-5.13, -4.29, -4.1, -3.92], "optB88-vdW": [-5.22, -4.37, -4.19, -4.01], "RPBE": [-3.29, -2.45, -2.27, -2.09]}, "agreement": "The functionals agree on the sign at 300 °C, where they differ by up to 1.92 eV, or 53% of its mean size."}}, "decomposition_in_the_gas": {"method": "Single points in Gaussian bases in our DFT code, on PBE0-D3(BJ) structures, for the single steps that a search with the learned potential OrbMol-v2 found likeliest. Saddles have transition-state theory's rates, and bonds that break without one a ceiling, from rejoining at every collision. The rates are for 10 Pa of the vapour in 100 Pa of N2, and are forward ones alone, so less is lost where the products rejoin. Surfaces, chains and routes of several steps aren't counted, and can be far faster. Against 5 measured rates of silanes' and aluminium alkyls' eliminations at high pressure, the rates were off by a mean factor of 18.1 in ωB97M-V, 19.8 in PBE0-D3(BJ) and 86.0 in r²SCAN-D4. As free-energy barriers, in ωB97M-V, 8 differences between them of over 0.2 eV (0.68 on average) were 29% off, and 100% had the right sign. So ωB97M-V missed our pass mark (tenfold, with differences under 50% off and 85% right in sign). No transition metal's rate was checked, nor the slowing at low pressure. These rates aren't in the simulation.", "W(CH3)6": {"fastest_at_400_°C": "W(CH3)6 → W(CH3)5 + CH3", "log10 of a ceiling on the calculated channels' forward rate per second at 200, 300 and 400 °C": {"ωB97M-V": [3.1, 5.5, 6.3], "PBE0-D3(BJ)": [3.7, 5.7, 6.4], "r²SCAN-D4": [4.3, 5.9, 6.5], "ωB97M(2)": [1.8, 4.8, 6.1], "CCSD(T)": [2.6, 5.3, 6.2]}}, "N2O": {"fastest_at_400_°C": "N2O → N2 + O", "doubts": ["Some of these results are doubtful; see the notes after them."], "log10 of a ceiling on the calculated channels' forward rate per second at 200, 300 and 400 °C": {"ωB97M-V": [-8.2, -5.2, -3.2], "PBE0-D3(BJ)": [-12.3, -8.5, -5.9], "r²SCAN-D4": [-14.2, -10.2, -7.3], "ωB97M(2)": [-8.5, -5.5, -3.4], "CCSD(T)": [-7.4, -4.6, -2.6]}, "notes_on_the_results": {"doubts": ["The fastest channel, N2O → N2 + O, needs a change of spin, so its real rate may be lower by many powers of ten."]}}}}, "simulated_growth": {"about": "Simulated every 25 °C. Growth is the metal's atoms a nm² in the last cycle, and counts from 0.15. It's unlimited, as in chemical vapour deposition, if it's over 30 or if a dose of the precursor by itself still deposits over a quarter as much after 200 to 1,900 s of it, on the shared steps, which lack any traps or routes that this cycle's add. That deposit may then still be changing, by tenfold or more. What one reactant deposits otherwise is named at about that share, and etching is a net loss of the metal. Such rates assume an endless supply of gas. Self-limited growth needn't be saturated, since the cycle may clear the residues that stop a reactant by itself. A window is where growth is self-limited, the metal's share of the deposit is within 9 at.% of the film's, the precursor doesn't go on depositing with its residues, and no foreign solid is named. One is named only if it's favoured at the end of every dose (in unlimited growth, of the precursor's), among the elements and the incomplete set of compounds, nearly all binary, that were calculated. The face also has to hold over one atom a nm² of each of its foreign elements, even if only in whole ligands, so a solid may be favoured within a window too. Of several, the one that gains most for each of its atoms is named, though another may be more stable. Where the cycles swing, and no solid passes that test in all of them, one that passes it in over half of them is named. All four functionals put every checked deposition from a halide, a carbonyl or RuO4 too far uphill, by about half of its enthalpy's mean size, so a lack of growth, or etching, may be false even where they agree.", "doubt": "The precursor's carbon has no sink in the model's main runs, so any that stays shuts the face, and limits the growth by assumption. A lack of deposition by the precursor alone, or a window's upper end, is therefore no sign that it's stable. In the other limit, if its carbon can also become graphite with no barrier, which may be too easy, the precursor alone first goes on depositing at 100 °C in rev-vdW-DF2. Only bare C atoms and chains become graphite, so any other fragments can jam the face, and delay that by over 100 K. At 75 °C in rev-vdW-DF2; 100 to 125 °C in r²SCAN+rVV10 the cycles don't settle, but swing, and their mean is given. Such swings need the model's uniform layer, and may not be real. Near or below the simulated amounts of O*, DFT's layers rebuild the face or react, so their saturation is unsure, and a real face may go on reacting. Whether rev-vdW-DF2 has a window rests on which adsorbates are assumed to crowd each other.", "rev-vdW-DF2": {"outcomes": {"50 to 75 °C": "no growth of W, with solid W17O47 favoured", "100 to 175 °C": "self-limited growth, with solid W17O47 favoured", "200 to 650 °C": "self-limited growth"}, "°C": [100, 150, 200, 250, 300, 350, 400], "W in a cycle": [2.8, 2.8, 2.6, 2.5, 2.7, 2.8, 2.8], "W from the precursor alone, with no sink for its carbon": [0, 0, 0, 0, 0, 0, 0], "W from the precursor alone, if its residues can form solids, and its carbon graphite, with no barrier": [0.99, 6.3, 6.4, 5.9, 5.5, 5.4, 5.5], "where_the_layer_swings_from_cycle_to_cycle_so_that_the_last_ones'_mean_is_given": "75 °C", "C left in broken ligands by its first dose": [14, 14, 13, 13, 14, 14, 14], "at_75_°C_where_the_cycles_give_no_growth": {"left_on_each_nm2": {"O*": 20, "H*": 11, "CHCHO*": 4.8, "CHCO*": 0.83}}}, "r²SCAN+rVV10": {"outcomes": {"50 °C": "self-limited growth, with solid W17O47 favoured", "75 °C": "no growth of W, with solid W17O47 favoured", "100 to 225 °C": "self-limited growth, with solid W17O47 favoured", "250 °C": "self-limited growth, with solid WO2 favoured", "275 to 650 °C": "self-limited growth"}, "°C": [100, 150, 200, 250, 300, 350, 400], "W in a cycle": [0.2, 2.8, 2.7, 2.7, 2.7, 2.8, 2.8], "W from the precursor alone, with no sink for its carbon": [0, 0, 0, 0, 0, 0, 0], "W from the precursor alone, if its residues can form solids, and its carbon graphite, with no barrier": [0.026, 2.0, 8.6, 8.2, 7.7, 7.4, 7.4], "where_the_layer_swings_from_cycle_to_cycle_so_that_the_last_ones'_mean_is_given": "100 to 125 °C", "C left in broken ligands by its first dose": [14, 14, 14, 14, 14, 14, 14]}, "optB88-vdW": {"outcomes": {"50 to 250 °C": "self-limited growth, with solid W17O47 favoured", "275 to 650 °C": "self-limited growth"}, "°C": [100, 150, 200, 250, 300, 350, 400], "W in a cycle": [2.6, 2.8, 2.7, 2.5, 2.7, 2.8, 2.8], "W from the precursor alone, with no sink for its carbon": [0, 0, 0, 0, 0, 0, 0], "W from the precursor alone, if its residues can form solids, and its carbon graphite, with no barrier": [0.73, 4.9, 5.8, 5.2, 4.7, 4.4, 4.3], "C left in broken ligands by its first dose": [13, 14, 13, 13, 14, 14, 14]}, "RPBE": {"outcomes": {"50 to 150 °C": "no growth of W, with solid WO3 favoured", "175 °C": "no growth of W, with solid W17O47 favoured", "200 °C": "no growth of W, with solid WO3 favoured", "225 °C": "no growth of W, with solid W17O47 favoured", "250 °C": "no growth of W, with solid WO3 favoured", "275 °C": "no growth of W, with solid W17O47 favoured", "300 to 325 °C": "no growth of W, with solid WO3 favoured", "350 to 500 °C": "no growth of W, with solid W17O47 favoured", "525 to 650 °C": "no growth of W"}, "°C": [100, 150, 200, 250, 300, 350, 400], "W in a cycle": [0, 0, 0, 0, 0, 0, 0], "W from the precursor alone, with no sink for its carbon": [0, 0, 0, 0, 0, 0, 0], "W from the precursor alone, if its residues can form solids, and its carbon graphite, with no barrier": [0, 0, 0, 0, 0, 0, 0], "C left in broken ligands by its first dose": [0, 0, 0, 0, 0, 0, 0.0089], "at_400_°C_where_the_cycles_give_no_growth": {"left_on_each_nm2": {"O*": 14}, "most_limiting_step": "W(CH3)6* → W(CH3)5* + CH3*, in the dose and purge of W(CH3)6. Its barrier on the bare face is 0.17 eV. Made ten times faster both ways, it raises the growth a few cycles later from 0.0015 to 0.014, the most of 23 tried that pile up no residue. Over the last 20 of 200 more cycles the mean growth is 0.014 with that haste, and 0.0015 without."}}, "rev-vdW-DF2, if every adsorbate crowds every other": {"50 to 125 °C": "no growth of W, with solid W17O47 favoured", "150 to 175 °C": "no growth of W, with solid C favoured", "200 to 650 °C": "no growth of W, with solid W17O47 favoured"}}, "one_simulated_cycle": {"about": "Cycle 100 of rev-vdW-DF2's simulation at 300 °C, on each nm². Only the largest amounts are given.", "doses": [{"dose": "W(CH3)6", "gases_given_off_less_taken_up": {"H2(g)": 24, "W(CH3)6(g)": -2.7, "CO2(g)": 2.7, "CO(g)": 0.013, "CH4(g)": 0.0099}, "left_after_its_purge": {"O*": 14, "C2*": 6.4, "C*": 0.56, "CN*": 0.2}}, {"dose": "N2O", "gases_given_off_less_taken_up": {"N2O(g)": -12000, "N2(g)": 12000, "O2(g)": 6000, "CO2(g)": 13}, "left_after_its_purge": {"O*": 19, "CN*": 0.2}}]}, "simulated_window_up_to_400_°C": {"rev-vdW-DF2": "200 to 400 °C", "r²SCAN+rVV10": "275 to 400 °C", "optB88-vdW": "275 to 400 °C", "RPBE": "none", "agreement": "The functionals disagree on whether there is one.", "rev-vdW-DF2, if every adsorbate crowds every other": "none", "what the precursor's own deposition leaves of each window if its carbon can also become graphite with no barrier": {"rev-vdW-DF2": "none", "r²SCAN+rVV10": "none", "optB88-vdW": "none"}, "caveat": "Within rev-vdW-DF2's window, a long dose of the precursor by itself favours solid C. It might go on decomposing on that solid, which the model can't show, so a real window may end far lower.", "solids_within_a_cycle": "At 300 °C rev-vdW-DF2 favours solid C after W(CH3)6, by 0.58 eV an atom; and W17O47 after N2O, by 1.74 eV an atom. The model keeps such atoms on top, for another dose to remove, so a real film may be less pure, or that solid.", "self-limited growth, without the window's other conditions": {"rev-vdW-DF2": "100 to 400 °C", "r²SCAN+rVV10": "50 and 100 to 400 °C", "optB88-vdW": "50 to 400 °C", "RPBE": "none"}}}